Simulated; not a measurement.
{"formula": "Pd4Pt5Cu", "space_group": "P4/mmm", "property": "magnetic moments under pressure", "method": {"name": "r²SCAN, from cells of slightly less and more volume with the shape and atoms relaxed, at 0 K", "program": "dft", "known_error": "In our tests of r²SCAN on three strongly magnetic metals, the net moment's fall with pressure was within 12% of the measured one in two of them, but three times too small in YFe₂, and in 29 crystals whose d ln m/d ln V was 1 or more, another meta-GGA found no magnetic order in half, and typically differed by a factor of two in the rest."}, "notes": ["The values leave out spin–orbit coupling."], "caution": "The crystal's structure or ground state is in some doubt; see the notes after the results.", "structure": {"cell": {"a": 2.761, "c": 19.345}, "sites": [["Pd", "2g", 0, 0, 0.102], ["Pd", "2g", 0, 0, 0.3058], ["Pt", "1c", 0.5, 0.5, 0], ["Pt", "2h", 0.5, 0.5, 0.2038], ["Pt", "2h", 0.5, 0.5, 0.4085], ["Cu", "1b", 0, 0, 0.5]], "relaxed_in": "r²SCAN", "starting_structure": "a calculated one from the Alexandria database"}, "values": {"log_moment_slope_with_log_volume": 12.2, "hydrostatic_bulk_modulus_GPa": 219}, "ground_state": {"method": "r²SCAN", "program": "dft", "energy_above_hull_meV_per_atom": 21, "magnetic_order": "ferromagnetic", "kind_of_order_is_decided_in_this_method": false}, "notes_on_the_results": {"notes": ["With 2% less and more volume (steps of 0.02 in ln V), and the shape and atoms relaxed, in the same magnetic order, the pressure changes by +4.59 and −4.15 GPa, which is a bulk modulus of 219 GPa. Each 1% of volume changes a by 0.28% and c by 0.44%.", "The integral of the spin density's size, which is 0.26 μB per atom, changes by −29.75% when squeezed and by +19.21% when stretched, so d ln m/d ln V is 12.24. The net moment changes by −0.691 and +0.443 μB per formula unit.", "The remaining notes are on the crystal's structure and ground state.", "The magnetic order is undecided, since the lowest states are too close to rank with confidence. DFT often gives a metal weak moments that the real one lacks, so this one's may not be real.", "The moments vanish in a run with spin–orbit coupling, so the magnetic order that is given may exist only without it."]}, "run_times": {"this_property": ["r²SCAN relaxation in a fixed cell, 7 runs (10 atoms, 676 k-points, spin-polarised): from 20 s (1 step) to 2.6 min (4 steps) on 16 vCPUs (Intel Xeon), summing to 6.2 min."]}}